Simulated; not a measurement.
{"material": "amorphous In₅₁Ga₃₄Zn₁₅ oxide", "family": "amorphous oxide semiconductors", "design": {"base": "In", "second": "Zn", "second_percent": 15, "third": "Ga", "third_percent": 34, "fourth": null, "fourth_percent": 0}, "nominal_atomic_percent": {"Ga": 14.02, "In": 21.03, "O": 58.76, "Zn": 6.19}, "method": "One cell of this glass, which learned potentials quenched from the melt and DFT then relaxed. One cell's values scatter about the glass's. Springs kept the hot anions from pairing. So fast a quench leaves more disorder than a real glass has, and the composition may really crystallise or unmix. VASP then calculated the cells in r²SCAN+rVV10 at one k-point, without spin. A cell counts as relaxed if no force is over 0.15 eV/Å. A learned potential proposes how the ions follow a strain or a field, and directions in which it slides are pinned. That can leave one cell's modulus a fifth too high. The moduli are Voigt's averages, an upper bound. Neighbours are counted within 1.32 times the cation's usual distance to its three nearest anions, and their means are over the cations. The mean bond length averages each kind of bond's median. The formation energy is from the elements' crystals and molecules, whose runs had their own cutoff and k-meshes, with no correction. The electrons' responses are plain r²SCAN's. ε∞ is from our DFT code, by perturbation theory on a 3×3×3 mesh, with the cells as VASP had relaxed them. The ions' part of κ is VASP's, with Born charges from a finite field at one k-point. The spectrum is VASP's, of independent electrons on a 3×3×3 mesh, with the empty bands raised by HSE06's shift. Tauc's line is fitted where α is 30,000 to 200,000 per cm, and no gap is given where it ends well below the cells' lowest transitions. The index is at 633 nm, from our DFT code's ε∞, with that spectrum's dispersion.", "check_against_measurements": {"summary": "Against measurements on dense films and bulk glasses of oxides and oxynitrides, this method's mean error, and its root-mean-square error in a change, were: density 1% low and 5% (45 cases); Young's modulus 18% low and 21% (29 cases); index 1% high and 3% (34 cases); dielectric constant κ 3% low and 37% (76 cases); Tauc gap 13% low and 23% (31 cases, and 1 with no value). Over amorphous materials of all sorts, they were 1% high and 2% for 50 bond lengths, and 1% high and 13% for 53 coordination numbers. No formation energy or thermal conductivity was compared. Those cases had ε∞ from VASP's finite field at one k-point, so the index and κ with our DFT code's ε∞ haven't been compared with measurements.", "properties": {"density": {"bar": "met", "least_change_taken_as_resolved": "12%"}, "Young's modulus": {"bar": "missed, with an error in a change of 21% (23% among films), against a bar of 11% and 64% for predicting no change", "least_change_taken_as_resolved": "26%"}, "refractive index": {"bar": "missed, with an error in a change of 4.1% among films, against a bar of 3.5% and 19% for predicting no change", "least_change_taken_as_resolved": "7%"}, "dielectric constant κ": {"bar": "missed, with an error in a change of 37% (45% among films), against a bar of 15% and 90% for predicting no change", "least_change_taken_as_resolved": "57%"}, "mean bond length": {"bar": "missed, with an error in a change of 2.7% among films, against a bar of 2% and 22% for predicting no change", "least_change_taken_as_resolved": "4%"}, "mean coordination number": {"bar": "missed, with an error in a change of 13% (15% among films), against a bar of 10% and 69% for predicting no change", "least_change_taken_as_resolved": "17%"}}}, "atoms_in_the_cell": {"Ga": 14, "In": 22, "O": 60, "Zn": 6}, "density_g_per_cm3": 6.184, "youngs_modulus_gpa": 116.435, "mean_coordination": 5.048, "mean_bond_length_angstrom": 2.059, "formation_energy_ev_per_atom": -1.829, "static_dielectric_constant": 13.474, "refractive_index": 2.095, "bulk_modulus_gpa": 100.64, "shear_modulus_gpa": 44.537, "electronic_dielectric_constant": 4.167, "hse06_gap_between_levels_at_gamma_ev": 2.31, "failures": [], "structure_from_the_learned_potential": {"cubic_cell_side_angstrom": 10.951, "positions_angstrom": {"Ga": [[2.503, 10.001, 10.699], [2.314, 8.903, 2.733], [9.572, 6.761, 9.321], [9.475, 1.615, 8.817], [9.201, 9.343, 1.949], [2.686, 9.01, 5.831], [6.352, 3.8, 0.403], [3.357, 4.954, 1.026], [10.799, 4.949, 4.678], [6.119, 1.307, 9.385], [9.98, 2.298, 5.946], [3.889, 1.697, 1.031], [9.062, 4.121, 10.485], [8.111, 0.249, 4.361]], "In": [[3.999, 6.566, 7.124], [8.826, 1.145, 1.032], [5.468, 1.677, 6.33], [7.255, 4.183, 7.62], [2.508, 2.382, 4.934], [1.191, 2.375, 10.701], [10.896, 9.314, 8.649], [7.493, 9.506, 10.167], [1.959, 0.836, 7.759], [5.428, 9.76, 1.419], [10.668, 9.767, 5.182], [5.904, 6.587, 9.737], [4.877, 9.596, 8.479], [2.781, 6.215, 4.096], [8.371, 3.774, 2.98], [0.988, 4.0, 7.915], [2.091, 6.899, 9.66], [6.16, 6.646, 1.94], [5.601, 9.076, 4.872], [0.043, 6.406, 1.545], [8.458, 7.355, 4.077], [5.616, 4.496, 4.311]], "O": [[6.064, 8.036, 0.321], [3.32, 9.183, 1.208], [5.388, 2.213, 0.006], [2.738, 3.196, 1.269], [0.838, 2.323, 6.513], [2.286, 2.65, 8.984], [4.493, 5.967, 5.205], [9.596, 3.506, 4.659], [3.411, 1.082, 6.311], [7.994, 1.521, 3.036], [7.511, 3.659, 9.619], [7.021, 5.555, 0.394], [4.376, 8.783, 6.592], [2.107, 7.23, 5.985], [1.782, 5.698, 0.372], [5.554, 5.464, 8.01], [10.849, 5.006, 6.576], [1.223, 8.777, 10.285], [3.05, 10.503, 9.017], [4.527, 2.676, 4.472], [6.322, 0.179, 4.812], [0.012, 0.477, 8.8], [8.349, 6.092, 8.151], [10.441, 3.17, 9.518], [8.848, 2.505, 7.375], [2.667, 5.248, 8.265], [6.141, 8.472, 2.976], [8.328, 3.203, 0.96], [1.337, 9.972, 6.606], [9.947, 5.686, 10.744], [9.279, 8.539, 9.791], [10.429, 4.767, 2.675], [6.654, 8.365, 8.602], [1.683, 4.419, 4.297], [6.739, 3.428, 5.747], [6.102, 0.245, 7.789], [3.964, 7.604, 9.064], [2.298, 0.714, 0.566], [6.183, 3.532, 2.412], [1.619, 7.199, 2.707], [7.156, 7.899, 5.566], [1.221, 1.724, 3.556], [4.612, 4.834, 10.639], [8.913, 9.572, 3.829], [10.294, 10.56, 1.188], [8.132, 0.853, 9.871], [9.849, 8.69, 6.845], [5.44, 2.704, 8.235], [10.799, 2.186, 1.244], [5.611, 10.573, 10.309], [9.281, 7.548, 2.036], [4.236, 5.733, 2.463], [3.497, 8.947, 4.164], [7.348, 5.646, 3.492], [4.677, 0.587, 2.242], [9.555, 0.58, 5.453], [0.304, 7.05, 8.531], [10.324, 6.769, 4.716], [0.91, 9.836, 3.451], [7.676, 10.196, 1.23]], "Zn": [[0.738, 0.465, 2.232], [0.139, 6.97, 6.559], [5.868, 1.718, 3.206], [0.798, 3.312, 2.597], [7.978, 7.85, 7.254], [4.134, 3.962, 8.901]]}}, "structure_relaxed_by_dft": {"cubic_cell_side_angstrom": 10.924, "positions_angstrom": {"Ga": [[2.498, 9.971, 10.678], [2.313, 8.892, 2.717], [9.552, 6.762, 9.296], [9.445, 1.632, 8.802], [9.171, 9.309, 1.924], [2.678, 9.017, 5.82], [6.325, 3.78, 0.4], [3.361, 4.94, 1.031], [10.769, 4.958, 4.665], [6.103, 1.316, 9.351], [9.969, 2.286, 5.926], [3.872, 1.68, 1.04], [8.996, 4.148, 10.458], [8.097, 0.243, 4.36]], "In": [[3.985, 6.554, 7.112], [8.813, 1.145, 1.036], [5.446, 1.652, 6.293], [7.222, 4.157, 7.578], [2.497, 2.368, 4.924], [1.182, 2.383, 10.683], [10.887, 9.305, 8.639], [7.486, 9.518, 10.125], [1.954, 0.845, 7.739], [5.436, 9.726, 1.418], [10.63, 9.706, 5.178], [5.953, 6.567, 9.684], [4.867, 9.574, 8.46], [2.776, 6.221, 4.09], [8.357, 3.761, 2.969], [0.967, 4.011, 7.911], [2.103, 6.881, 9.646], [6.183, 6.617, 1.91], [5.585, 9.041, 4.855], [0.045, 6.406, 1.525], [8.426, 7.338, 4.05], [5.585, 4.487, 4.279]], "O": [[6.079, 8.009, 0.306], [3.34, 9.148, 1.2], [5.351, 2.2, 10.913], [2.728, 3.184, 1.284], [0.852, 2.329, 6.507], [2.284, 2.651, 8.968], [4.482, 5.947, 5.203], [9.586, 3.488, 4.632], [3.4, 1.01, 6.265], [7.986, 1.523, 3.037], [7.463, 3.606, 9.572], [7.066, 5.526, 0.366], [4.368, 8.765, 6.58], [2.1, 7.225, 5.972], [1.779, 5.661, 0.365], [5.54, 5.439, 7.977], [10.789, 5.003, 6.569], [1.21, 8.738, 10.295], [3.024, 10.463, 8.983], [4.5, 2.67, 4.463], [6.297, 0.17, 4.796], [0.016, 0.493, 8.794], [8.281, 6.077, 8.178], [10.409, 3.187, 9.505], [8.82, 2.515, 7.348], [2.654, 5.24, 8.244], [6.158, 8.432, 2.969], [8.293, 3.188, 0.954], [1.309, 9.942, 6.621], [9.945, 5.682, 10.714], [9.272, 8.54, 9.796], [10.391, 4.781, 2.663], [6.651, 8.359, 8.576], [1.684, 4.418, 4.297], [6.728, 3.405, 5.7], [6.111, 0.239, 7.755], [3.972, 7.588, 9.051], [2.273, 0.711, 0.57], [6.14, 3.52, 2.389], [1.617, 7.183, 2.678], [7.139, 7.875, 5.55], [1.186, 1.723, 3.572], [4.63, 4.829, 10.617], [8.896, 9.539, 3.813], [10.282, 10.521, 1.172], [8.105, 0.843, 9.849], [9.807, 8.674, 6.857], [5.389, 2.687, 8.181], [10.759, 2.184, 1.248], [5.577, 10.549, 10.283], [9.226, 7.508, 2.007], [4.242, 5.73, 2.467], [3.5, 8.918, 4.148], [7.335, 5.618, 3.479], [4.665, 0.568, 2.253], [9.539, 0.556, 5.466], [0.319, 7.037, 8.515], [10.31, 6.796, 4.694], [0.915, 9.815, 3.471], [7.648, 10.192, 1.231]], "Zn": [[0.726, 0.469, 2.238], [0.142, 6.959, 6.548], [5.862, 1.702, 3.206], [0.78, 3.319, 2.607], [7.967, 7.855, 7.233], [4.108, 3.946, 8.887]]}}, "run_times": ["r²SCAN response to a field in our DFT code, 4 runs (97 to 102 atoms): 28 to 30 s each on one H100."]}